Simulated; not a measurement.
{"formula": "ZnAu2(CN)8·8H2O", "space_group": "P-1", "property": "electric field gradients and quadrupole couplings", "method": {"name": "r²SCAN+rVV10", "program": "dft", "known_error": "These runs use's own PAW data, which differ from the ground state's."}, "notes": ["The gradients are for atoms at rest. Vzz is the tensor's principal value of largest size. A coupling is the size of eQVzz/h, for the isotope's tabulated quadrupole moment Q (Stone, IAEA, INDC(NDS)-0833, 2021). A site's number counts its element's sites in the structure's order.", "Spin–orbit coupling is left out, which can move the gradients at and beside Au. In our tests it moved some heavy elements' by next to nothing, and Bi's in Bi₂Se₃ by over half.", "Our tests had no ²H, and no ¹⁴N in a molecule. Where water or a CH₃, NH₃ or NH₄ group turns, a measured coupling is an average, and can be far smaller.", "The remaining notes are on the crystal's structure and ground state.", "In our tests on compounds of Rh, Ir, Pd, Pt or Au with oxygen or a halogen, the gap in r²SCAN+rVV10 was typically 30 to 50% narrower than HSE06's, which may itself be too wide."], "caution": "Some of these results are doubtful; see the notes after them.", "values": {"sites": {"Zn": {"Vzz_1e21_V_per_m2": 1.82, "asymmetry": 0.88, "isotope": "67Zn", "quadrupole_coupling_size_MHz": 5.38, "highest_NQR_line_MHz": 1.45}, "Au1": {"Vzz_1e21_V_per_m2": 57.8, "asymmetry": 0.05, "Vzz_axis": "at 90° to its shortest bond (to C)", "isotope": "197Au", "quadrupole_coupling_size_MHz": 764, "highest_NQR_line_MHz": 382}, "Au2": {"Vzz_1e21_V_per_m2": 61.3, "asymmetry": 0.05, "Vzz_axis": "at 90° to its shortest bond (to C)", "isotope": "197Au", "quadrupole_coupling_size_MHz": 811, "highest_NQR_line_MHz": 406}, "C1": {"Vzz_1e21_V_per_m2": -4.44, "asymmetry": 0.02}, "C2": {"Vzz_1e21_V_per_m2": -4.58, "asymmetry": 0.07}, "C3": {"Vzz_1e21_V_per_m2": -4.61, "asymmetry": 0.04}, "C4": {"Vzz_1e21_V_per_m2": -4.46, "asymmetry": 0.08}, "O1": {"Vzz_1e21_V_per_m2": -11.0, "asymmetry": 0.8, "isotope": "17O", "quadrupole_coupling_size_MHz": 6.83, "highest_NQR_line_MHz": 1.87}, "O2": {"Vzz_1e21_V_per_m2": -14.0, "asymmetry": 0.64, "isotope": "17O", "quadrupole_coupling_size_MHz": 8.66, "highest_NQR_line_MHz": 2.43}, "O3": {"Vzz_1e21_V_per_m2": -11.8, "asymmetry": 0.94, "isotope": "17O", "quadrupole_coupling_size_MHz": 7.31, "highest_NQR_line_MHz": 1.95}, "O4": {"Vzz_1e21_V_per_m2": -11.9, "asymmetry": 0.87, "isotope": "17O", "quadrupole_coupling_size_MHz": 7.35, "highest_NQR_line_MHz": 1.98}, "N1": {"Vzz_1e21_V_per_m2": -7.84, "asymmetry": 0.07, "isotope": "14N", "quadrupole_coupling_size_MHz": 3.88, "highest_NQR_line_MHz": 2.98}, "N2": {"Vzz_1e21_V_per_m2": -8.19, "asymmetry": 0.09, "isotope": "14N", "quadrupole_coupling_size_MHz": 4.05, "highest_NQR_line_MHz": 3.13}, "N3": {"Vzz_1e21_V_per_m2": -6.68, "asymmetry": 0.09, "isotope": "14N", "quadrupole_coupling_size_MHz": 3.3, "highest_NQR_line_MHz": 2.55}, "N4": {"Vzz_1e21_V_per_m2": -8.05, "asymmetry": 0.1, "isotope": "14N", "quadrupole_coupling_size_MHz": 3.98, "highest_NQR_line_MHz": 3.08}, "H1": {"Vzz_1e21_V_per_m2": 2.92, "asymmetry": 0.13, "isotope": "2H", "quadrupole_coupling_size_MHz": 0.202, "highest_NQR_line_MHz": 0.158}, "H2": {"Vzz_1e21_V_per_m2": 2.96, "asymmetry": 0.11, "isotope": "2H", "quadrupole_coupling_size_MHz": 0.204, "highest_NQR_line_MHz": 0.159}, "H3": {"Vzz_1e21_V_per_m2": 3.59, "asymmetry": 0.13, "isotope": "2H", "quadrupole_coupling_size_MHz": 0.248, "highest_NQR_line_MHz": 0.195}, "H4": {"Vzz_1e21_V_per_m2": 3.36, "asymmetry": 0.11, "isotope": "2H", "quadrupole_coupling_size_MHz": 0.232, "highest_NQR_line_MHz": 0.181}, "H5": {"Vzz_1e21_V_per_m2": 2.95, "asymmetry": 0.16, "isotope": "2H", "quadrupole_coupling_size_MHz": 0.204, "highest_NQR_line_MHz": 0.161}, "H6": {"Vzz_1e21_V_per_m2": 3.11, "asymmetry": 0.12, "isotope": "2H", "quadrupole_coupling_size_MHz": 0.215, "highest_NQR_line_MHz": 0.168}, "H7": {"Vzz_1e21_V_per_m2": 3.58, "asymmetry": 0.1, "isotope": "2H", "quadrupole_coupling_size_MHz": 0.247, "highest_NQR_line_MHz": 0.192}, "H8": {"Vzz_1e21_V_per_m2": 3.05, "asymmetry": 0.11, "isotope": "2H", "quadrupole_coupling_size_MHz": 0.211, "highest_NQR_line_MHz": 0.164}}}, "structure": {"cell": {"a": 6.369, "b": 8.289, "c": 10.159, "alpha": 93.61, "beta": 104.89, "gamma": 99.47}, "sites": [["Zn", "1a", 0, 0, 0], ["Au", "1f", 0.5, 0, 0.5], ["Au", "1g", 0, 0.5, 0.5], ["C", "2i", 0.01, 0.4241, 0.6832], ["C", "2i", 0.0966, 0.7309, 0.5893], ["C", "2i", 0.3233, 0.0063, 0.3081], ["C", "2i", 0.4531, 0.2246, 0.5519], ["O", "2i", 0.015, 0.2547, 0.0304], ["O", "2i", 0.2613, 0.0286, 0.9123], ["O", "2i", 0.3974, 0.4476, 0.163], ["O", "2i", 0.4153, 0.7034, 1.0026], ["N", "2i", 0.0214, 0.3826, 0.7906], ["N", "2i", 0.1523, 0.8645, 0.642], ["N", "2i", 0.2242, 0.0099, 0.1966], ["N", "2i", 0.4291, 0.3553, 0.5835], ["H", "2i", 0.0194, 0.3016, 0.9439], ["H", "2i", 0.1461, 0.3202, 0.0986], ["H", "2i", 0.2307, 0.995, 0.8148], ["H", "2i", 0.2672, 0.7299, 0.9751], ["H", "2i", 0.3834, 0.1249, 0.9384], ["H", "2i", 0.405, 0.6181, 0.065], ["H", "2i", 0.4701, 0.4932, 0.2575], ["H", "2i", 0.4975, 0.3906, 0.1259]], "relaxed_in": "r²SCAN+rVV10", "starting_structure": "a calculated one from the Materials Cloud three-dimensional crystals database, as copied in the data set Massive Atomic Diversity"}, "ground_state": {"method": "r²SCAN+rVV10", "program": "dft", "energy_above_hull_meV_per_atom": 298, "magnetic_order": "none"}, "notes_on_the_results": {"notes": ["By Löwdin's projections in the DFT code, Au1's d orbitals hold 9.07 electrons, and dxy + dx²−y² − (dxz + dyz)/2 − dz² is −0.60, with z along the axis of Vzz; Au2's d orbitals hold 9.07 electrons, and dxy + dx²−y² − (dxz + dyz)/2 − dz² is −0.60, with z along the axis of Vzz. These counts move charge from anions to cations, so they compare only between sites with like neighbours, and to about 0.03 electron. A positive imbalance makes Vzz more positive, but uneven p orbitals, which aren't counted, often outweigh it.", "The gradient at Au1 and Au2 is less sure than the known error says. Those of linear gold(I) were 11 to 38% too small, and those of square-planar gold(III) up to 1.9 mm/s off, most of all where the measured one is near zero.", "Where the asymmetry is near 1, Vzz's sign and axis say little."]}, "run_times": {"this_property": ["r²SCAN+rVV10 single point with electric field gradients (43 atoms, 90 k-points): 46 s on 4 vCPUs (Intel Xeon).", "r²SCAN+rVV10 single point (43 atoms, 90 k-points): 53 s on 16 vCPUs (Intel Xeon).", "Together these used 17 vCPU-minutes."]}}